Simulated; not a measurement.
{"formula": "Hg4Te3S", "space_group": "R3m", "property": "Bader charges", "method": {"name": "r²SCAN+rVV10, with Bader's analysis of the density", "program": "our DFT code", "known_error": "In our tests on over 100 crystals, our DFT code's and VASP's mean charges of an element differed by 0.01 e in the median, and by about 0.3 e at most, in perchlorates, where our DFT code's match a calculation with all the electrons."}, "notes": ["Sites are numbered by element in the order of the structure's list, and are given only where an element's atoms differ by 0.05 e or more.", "A Bader charge is not an oxidation state: in a salt it's usually smaller, and in an alloy it also counts how the atoms share the space.", "Our own script averages the atoms' charges, and gives any maximum of the density on a bond between two like atoms of a non-metal or metalloid to those atoms.", "Electrons between the atoms, as in an electride, count as an atom's unless the density has a maximum there.", "The values leave out spin–orbit coupling."], "caution": "The crystal's structure or ground state is in some doubt; see the notes after the results.", "structure": {"cell": {"a": 4.507, "c": 44.152}, "sites": [["Hg", "3a", 0, 0, 0], ["Hg", "3a", 0, 0, 0.2458], ["Hg", "3a", 0, 0, 0.492], ["Hg", "3a", 0, 0, 0.7386], ["Te", "3a", 0, 0, 0.1824], ["Te", "3a", 0, 0, 0.4287], ["Te", "3a", 0, 0, 0.9359], ["S", "3a", 0, 0, 0.6809]], "relaxed_in": "r²SCAN+rVV10", "starting_structure": "a calculated one from the Alexandria database"}, "values": {"mean_charges_e": {"Hg": 0.26, "Te": -0.15, "S": -0.6}, "charges_of_unlike_sites_e": {"Hg1": 0.49, "Hg2": 0.15, "Hg3": 0.16, "Hg4": 0.25}, "mean_basin_volumes_Å3": {"Hg": 28.8, "Te": 38.2, "S": 29.0}}, "ground_state": {"method": "r²SCAN+rVV10", "program": "our DFT code", "energy_above_hull_meV_per_atom": 41, "magnetic_order": "none"}, "notes_on_the_results": {"notes": ["The remaining notes are on the crystal's structure and ground state.", "The ground state's bands, in r²SCAN+rVV10, touch or overlap only slightly, and that functional can close a real gap."]}, "run_times": {"this_property": ["Our DFT code, r²SCAN+rVV10 single point with Bader charges (8 atoms, 432 k-points): 48 s on 4 vCPUs (AMD EPYC)."]}}